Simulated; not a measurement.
{"formula": "I", "space_group": "Cmce", "property": "the elastic constants, and the bulk, shear and Young's moduli, in a hybrid", "method": {"name": "small strains in a hybrid, starting from the crystal as relaxed in HSEsol", "program": "dft", "run_in": "HSEsol", "as_run": ["The DFT code strained the relaxed crystal in HSEsol. Its stresses are corrected for a coarse k-mesh by runs of r²SCAN."], "by_quantity": ["bulk modulus: HSEsol, Hill's mean"], "in_general": "The crystal is strained slightly along each independent direction, in the hybrid that relaxed it and its own magnetic order. Each cell's atoms are relaxed on a coarse k-mesh, and r²SCAN's change of stress on a fine one corrects for that, except in a magnetic or correlated insulator, or where a strain nearly closes r²SCAN's gap. The moduli are Hill's means at 0 K. The DFT code relaxes the crystal and each strained cell's atoms, and gives the stresses. Our own scripts combine them and fit the constants."}, "notes": ["The DFT code strained the relaxed crystal in HSEsol. Its stresses are corrected for a coarse k-mesh by runs of r²SCAN."], "caution": "Some of these results are doubtful; see the notes after them.", "values": {"bulk_modulus_in_GPa": 10, "shear_modulus_in_GPa": 7, "Young's_modulus_in_GPa": 17}, "structure": {"cell": {"a": 7.501, "b": 4.505, "c": 9.718}, "sites": [["I", "8f", 0, 0.157, 0.1198]], "relaxed_in": "HSEsol", "starting_structure": "a measured one from the Crystallography Open Database"}, "notes_on_the_results": {"notes": ["Elastic constants in GPa (atoms relaxed under strains of about 1%, x along a and y in the plane of a and b): C₁₁ = 10.1, C₁₂ = 2.8, C₁₃ = −1.2, C₂₂ = 20.5, C₂₃ = 20.6, C₃₃ = 43.6, C₄₄ = 25.6, C₅₅ = 2.2, C₆₆ = 4.6.", "A polycrystal, by Hill's mean: bulk modulus 10.4 GPa, shear modulus 7.1 GPa, Young's modulus 17.4 GPa, Poisson's ratio 0.22. The crystal is so anisotropic that the mean is only a rough guide, since Reuss's and Voigt's bounds put the bulk modulus between 7.6 and 13.2 GPa and the shear modulus between 4.3 and 10.0 GPa.", "Held at the hybrid's lattice and not its own, and with its atoms relaxed, r²SCAN gives a bulk modulus of 15.0 GPa and a shear modulus of 8.7 GPa."]}, "run_times": {"this_calculation": ["r²SCAN relaxation in a fixed cell for the elastic constants, 7 runs (4 atoms, 147 k-points): from 24 s (4 steps) to 38 s (5 steps) on 4 vCPUs (AMD EPYC), summing to 3.6 min.", "HSEsol relaxation in a fixed cell for the elastic constants, 6 runs (4 atoms, 30 k-points, 4 steps): 78 s to 3.5 min each on 16 vCPUs (AMD EPYC), summing to 15 min.", "r²SCAN single point for the elastic constants, 12 runs (4 atoms): from 2 s (30 k-points) to 5 s (147 k-points) on 4 vCPUs (AMD EPYC), summing to 43 s.", "Together these used 4.2 vCPU-hours."]}}